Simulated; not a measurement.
{"formula": "Hf6CuZn5", "space_group": "Immm", "property": "orbital make-up of the electronic states", "method": {"name": "r²SCAN, with Löwdin's projections of the states", "program": "our DFT code", "known_error": "In our tests on 61 crystals, our DFT code and VASP agreed within 0.05 eV on a centre and 1 point on a share nine times in ten, but another choice of orbitals often changes a share by 10 to 60% of itself, and typically moves a centre by 0.1 eV, or by 0.3 for an early metal's d and 0.7 for a metal's p."}, "notes": ["Our DFT code projects the states on free atoms' orbitals, made orthogonal by Löwdin's method, and our own script averages over energy, so counts and shares are approximate.", "A shell's centre is the mean energy of the middle 80% of its filled states, over all its element's atoms, and its marks are the means around their 10% and 90% points. Its count includes its share of the bonds, so a formally empty shell has one too.", "In our tests against measurement (in arXiv:1505.05245 and arXiv:2007.11150), r²SCAN put the d states of Zn and Cd 1.6 to 3.2 eV too high.", "Energies are from the Fermi level, and states are counted down to −12 eV, or −17 for Hf 5d and Zn 3d. A shell may have gaps between its marks, so its centre is a mean and needn't be a level. Weight in a distant band can pull a mark far out, and the centre too.", "Densities of states are of both spins, and are converged to about 5%, except beside narrow peaks and in dips. Those at the Fermi level are averaged over about 0.1 eV, so beside a steep edge they take in its tail.", "The rest of the states lies in shells that aren't named, such as most elements' outer s, or in no orbital, as between the atoms. Most metals' empty p shells aren't projected on, so their neighbours' counts and shares take in part of that weight.", "These states are calculated without spin–orbit coupling, which would split Hf 5d."], "structure": {"cell": {"a": 4.622, "b": 6.553, "c": 13.865}, "sites": [["Hf", "4g", 0, 0.2464, 0], ["Hf", "8l", 0, 0.2519, 0.3347], ["Cu", "2b", 0, 0.5, 0.5], ["Zn", "2c", 0.5, 0.5, 0], ["Zn", "4i", 0, 0, 0.1674], ["Zn", "4j", 0.5, 0, 0.3333]], "relaxed_in": "r²SCAN", "starting_structure": "a calculated one from the Alexandria database"}, "values": {"filled_shells": {"Hf 5d": {"electrons_per_atom": 3.5, "centre_eV": -1.9, "lower_mark_eV": -5.3, "upper_mark_eV": -0.2}, "Cu 3d": {"electrons_per_atom": 9.6, "centre_eV": -3.17, "lower_mark_eV": -3.6, "upper_mark_eV": -2.1}, "Zn 3d": {"electrons_per_atom": 9.9, "centre_eV": -7.34, "lower_mark_eV": -7.5, "upper_mark_eV": -7.1}}, "states_at_the_fermi_level_per_eV_per_atom": 0.54, "mean_states_per_eV_per_atom_in_ranges_from_the_fermi_level": {"−1.5 to 0 eV": 0.73, "−0.3 to 0 eV": 0.95, "0 to 0.3 eV": 0.33, "0 to 1.5 eV": 0.55}, "shares_at_the_fermi_level_percent": {"Hf 5d": 82, "Cu 3d": 3, "Zn 3d": 1, "the rest": 13}, "states_at_the_fermi_level_per_eV_per_atom_of_its_element": {"Hf 5d": 0.89, "Cu 3d": 0.22, "Zn 3d": 0.012}}, "ground_state": {"method": "r²SCAN", "program": "our DFT code", "energy_above_hull_meV_per_atom": 34, "magnetic_order": "none"}, "notes_on_the_results": {"notes": ["Within 1.5 eV of the Fermi level the density of states, per eV and atom and averaged over about 0.1 eV, is highest (1.14) at −0.30 eV. It stays above half of that from −0.78 to −0.03 eV. Within 1.5 eV of the Fermi level it is lowest (0.13) at +0.35 eV."]}, "run_times": {"this_property": ["Our DFT code, r²SCAN single point with density of states (12 atoms, 8×8×8 k-mesh, 15×15×15 k-mesh for the density of states): 65 s on 16 vCPUs (AMD EPYC)."]}}